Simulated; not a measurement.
{"defect": "a vacancy of O", "place": "4.3 Å from the electrode's outer plane at interface 1, in the monoclinic HfO₂", "stack": "monoclinic HfO₂(010) between TiN(001) electrodes with 3.7 more O per nm²", "series": ["A vacancy of O (4-fold in the interior), in a stack of monoclinic HfO₂(010) between TiN(001) electrodes with 3.7 more O per nm², by its depth"], "model": "The clean cell has 296 atoms and an area of 107 Å², with sides of 10.6 and 10.7 Å. It repeats the electrode and the oxide with no vacuum, so it's a shorted capacitor with two interfaces, whose outer planes of metal are 21.8 Å apart. The electrode is 5 atomic planes of rock-salt TiN(001). It's strained by +2.5% and −3.0% in the plane, to fit the oxide, which has r²SCAN's lattice. The oxide has 4 O atoms beyond its formula for each interface. From interface 1 to 2, its planes of 8 cations have 12, 16, 16, 16, 16, 16, 16 and 12 O atoms before, between and after them. The learned potential PET-MAD annealed its faces from 2200 K, with springs that kept the electrode whole and the layers from mixing. r²SCAN took the lowest of 3 such stacks, tried 14 local disturbances on it (none of the last round lowered it by over 0.06 eV), and relaxed its atoms and period. It is one model, and a real interface has many structures. ", "method": "Plane-wave PAW DFT, with waves that fade out about a cutoff of 510 eV and end at 561, a shifted 2×2×1 k-mesh and 0.2 eV of Gaussian smearing, extrapolated to none. The meta-GGA r²SCAN and the screened hybrid HSE06 each relaxed all the atoms, and the meta-GGA LAK is a single point on r²SCAN's structures. Each functional's last run had a search for lower electronic states, and a free spin unless a note says otherwise. A hybrid gives the oxide the widest gap of these, and is the least suited to the metal. The learned potential PET-MAD relaxed 11 starts at this site. r²SCAN relaxed 3 of the resulting forms and the unrelaxed site, and then the lowest with its ions moved as for a higher and a lower charge. HSE06 began from r²SCAN's lowest, from any near rival of another charge, from the unrelaxed site, and with those moves if a level lay near the Fermi level. Before r²SCAN's lowest form was chosen, another learned potential relaxed 64 distortions of the best so far, which gave no new form to try. The lattice is the clean stack's. Every formation energy includes r²SCAN's step to a 4×4×1 mesh, which is +0.00 eV. The oxide's band edges are its bulk's in the same functional, lined up by the potential at its inner atoms. The cell is neutral, so any charge on the defect comes from the electrodes, whose Fermi level sets it. Every value is for this cell's 9.4 × 10¹³ defects per cm², with no correction to a lone defect. Inside the oxide that density favours smaller charges, lowers a positive defect's levels and raises a negative one's. No value has vibrations or temperature.", "known_errors": "Against 10 measured barriers for electrons, in stacks with stoichiometric interfaces, HSE06 was 1.34 eV off on average (42% of their size), mostly too low. That failed our check, as it did no better between like cases than predicting no change. Against 8 measured barriers for electrons, in stacks with oxidised interfaces, HSE06 was 0.80 eV off on average (25% of their size), mostly too low. That failed our check, as it did no better between like cases than predicting no change. A defect's shift of the barrier had the measured sign in 9 of 9 cases in HSE06, as a median over sites, though 7 of those medians were under 0.1 eV. No formation energy or size of a shift was checked. Where this model's barriers differ from a real gate's, a defect inside the oxide can take another charge there, and its energy differs by about its charge times that. In r²SCAN, doubling the cell's area (at one k-point) lowered the formation energies of charged defects inside the oxide by 0.07 to 0.21 eV in HfO₂ (four cases, averaging 3.5% of their mean size) and by 0.4 to 0.5 eV in SiO₂ (three, 23%). It moved two in amorphous Al₂O₃ by −0.1 and +0.7 eV, the second of which had rebuilt the small cell's glass, and two at an interface by up to 0.06 eV. A harder search, from other random starts, agreed within 0.02 eV in 22 of 23 sampled cases, and lowered one O vacancy in a glass by 1.4 eV (23%). Both used only PET-MAD. Further starts from another learned potential lowered 5 of 50 cases by over 0.1 eV, by a median of 0.4 eV (19%) and up to 4.8, and the method says whether this case had those. No search annealed, so a lower form can still be missed, above all in a glass.", "notes": ["In HSE06 and r²SCAN the bonding also changed over 5 Å from the defect (Hf129–O292), which is particular to this model, and the bands' shifts include that dipole."], "conventions": "A formation energy exchanges atoms with O₂ molecules. Edges and peaks count from the Fermi level, and the near atoms' places from the defect, with z rising through the oxide from interface 1 to 2. The barrier runs from the Fermi level to the oxide's conduction edge, and HSE06's is for its own relaxed stack. The bands' shift fades towards a far electrode because the two are shorted. The barrier's shift follows that of the bands back to the nearer interface, and a positive one raises the electrode's effective work function. A peak is one in the density of Kohn–Sham states on the oxide's atoms near the defect, between −5 and +2.8 eV, and isn't a charge transition level. An orbital of both spins that lay wholly on those atoms would count as two states. The energy of moving this site's O atom elsewhere is the vacancy's formation energy plus that of the O in its new place, in a separate cell with r²SCAN's structure, so the two don't interact. A negative scavenging energy means that the electrode's interior would take it. An O that is added at the interface often takes another's site and pushes that one along it or into the oxide, so its energy depends on this model's structure.", "the_site_in_the_clean_stack_in_r²SCAN": [{"atom": "O143", "bonds_angstrom": ["Hf 2.15", "Hf 2.16", "Hf 2.25", "Hf 2.40"], "bader_charge": -1.39}], "formation_energy_eV": {"HSE06": 5.44, "LAK": 5.64, "r²SCAN": 5.37}, "scavenging_energies_eV": {"on an inner site of the electrode's N, which is pushed towards the interface or into it": {"HSE06": 6.46, "LAK": 6.91, "r²SCAN": 6.29}, "in a vacancy of N that the electrode already has": {"HSE06": 1.63, "LAK": 1.46, "r²SCAN": 1.02}}, "moving_its_O_to_the_nearer_interface_eV": {"HSE06": 3.28, "LAK": 3.37, "r²SCAN": 3.05}, "electron_barrier_of_the_clean_interface_eV": {"HSE06": 1.87, "LAK": 1.81, "r²SCAN": 1.71}, "shift_of_that_barrier_eV": {"HSE06": -0.13, "LAK": -0.22, "r²SCAN": -0.21}, "agreement_of_the_functionals": {"formation_energy": "the same sign in all, with a spread of 0.27 eV, or 5% of its mean size", "shift_of_the_barrier": "the same sign in all, with a spread of 0.09 eV, or 48% of its mean size"}, "relaxed_structure": {"HSE06": {"bonds_angstrom": {"Hf153": {"O161": 1.95, "O138": 1.99, "O149": 2.07, "O165": 2.11, "O169": 2.27, "O147": 2.34}, "Hf133": {"O137": 1.97, "O289": 2.03, "O125": 2.08, "O149": 2.1, "O148": 2.25, "O291": 2.3}, "Hf131": {"O121": 1.95, "O127": 2.05, "O139": 2.1, "O147": 2.18, "O126": 2.21, "O122": 2.36, "N98": 2.56}, "Hf159": {"O176": 1.97, "O151": 2.04, "O169": 2.11, "O163": 2.17, "O148": 2.19, "O166": 2.25}}, "distances_across_the_vacancy_angstrom": {"Hf133–Hf159": {"now": 4.04, "clean": 3.45}, "Hf153–Hf133": {"now": 3.96, "clean": 3.46}, "Hf153–Hf159": {"now": 3.75, "clean": 3.49}, "Hf153–Hf131": {"now": 4.07, "clean": 3.51}, "Hf133–Hf131": {"now": 5.1, "clean": 3.81}, "Hf131–Hf159": {"now": 4.98, "clean": 4.14}}, "new_bonds_between_host_atoms_angstrom": {"N98–Hf131": 2.56, "N116–Hf130": 2.25, "O122–Hf131": 2.36, "O126–Hf130": 2.37, "Hf129–O292": 2.42, "Hf132–O290": 2.45, "Hf133–O291": 2.3}, "broken_bonds_angstrom": {"Hf130–O141": 2.97, "Hf130–O149": 3.24}, "largest_move_of_a_host_atom_angstrom": {"within 5 Å": 0.81, "beyond": 0.51}, "near_atoms_angstrom": {"Hf153": [-1.17, 1.43, 1.23], "O149": [0.55, 2.2, 0.38], "O147": [-2.51, -0.12, 0.09], "Hf159": [1.66, -1.0, 1.64], "O169": [0.35, 0.38, 2.56], "O151": [1.14, -2.37, 0.22], "O148": [2.7, 0.27, 0.18], "O121": [-0.18, -1.43, -2.31], "Hf131": [-2.03, -1.25, -1.71], "Hf133": [1.95, 1.91, -1.16], "O163": [-0.12, -2.04, 2.3], "O139": [-1.59, -2.65, -0.2], "O126": [-2.06, 0.88, -2.3], "O138": [-2.19, 2.4, -0.18], "O125": [2.47, 0.23, -2.28], "O289": [0.37, 2.49, -2.31], "O165": [-2.34, 0.42, 2.66], "O161": [-1.03, 2.98, 2.41], "O166": [3.01, 0.42, 2.74], "O137": [3.37, 2.71, -0.05], "O176": [2.52, -2.05, 3.06], "O127": [-2.65, -3.06, -2.44], "O122": [-4.27, -0.66, -2.16], "N98": [-2.18, -1.21, -4.26], "O291": [2.87, 3.69, -2.28]}}, "r²SCAN": {"bonds_angstrom": {"Hf153": {"O161": 1.96, "O138": 1.99, "O149": 2.07, "O165": 2.1, "O169": 2.26, "O147": 2.33}, "Hf133": {"O137": 1.98, "O289": 2.03, "O125": 2.08, "O149": 2.1, "O148": 2.26, "O291": 2.29}, "Hf131": {"O121": 1.95, "O127": 2.05, "O139": 2.1, "O147": 2.16, "O126": 2.22, "O122": 2.35, "N98": 2.58}, "Hf159": {"O176": 1.96, "O151": 2.04, "O169": 2.11, "O163": 2.17, "O148": 2.19, "O166": 2.25, "O140": 2.8}}, "distances_across_the_vacancy_angstrom": {"Hf133–Hf159": {"now": 4.05, "clean": 3.44}, "Hf153–Hf133": {"now": 3.96, "clean": 3.45}, "Hf153–Hf159": {"now": 3.74, "clean": 3.48}, "Hf153–Hf131": {"now": 4.04, "clean": 3.5}, "Hf133–Hf131": {"now": 5.11, "clean": 3.82}, "Hf131–Hf159": {"now": 4.96, "clean": 4.14}}, "new_bonds_between_host_atoms_angstrom": {"N98–Hf131": 2.58, "N116–Hf130": 2.3, "O122–Hf131": 2.35, "O126–Hf130": 2.4, "Hf129–O292": 2.41, "Hf132–O290": 2.44, "Hf133–O291": 2.29, "O140–Hf159": 2.8}, "broken_bonds_angstrom": {"Hf130–O141": 2.85, "Hf130–O149": 3.23}, "largest_move_of_a_host_atom_angstrom": {"within 5 Å": 0.82, "beyond": 0.52}}}, "other_minima_without_the_electronic_search": {"HSE06": [{"eV_higher": 1.02}]}, "electrons": {"HSE06": {"oxide_edges_nearest_the_defect_in_the_clean_stack_eV": {"valence": -3.81, "conduction": 1.87}, "those_edges_as_the_layer_of_defects_shifts_them_eV": {"valence": -3.84, "conduction": 1.84}, "peaks_that_it_adds_in_that_gap": [{"eV": 1.65, "state": "empty", "states_on_the_near_atoms": 1.4, "mostly_on": ["Hf153", "Hf159", "O149"]}], "bader_electrons_gained_by_the_electrode": 1.06, "bader_charges": {"Hf153": 2.74, "Hf133": 2.76, "Hf131": 2.71, "Hf159": 2.74}, "their_changes_from_the_clean_stack": {"Hf153": -0.02, "Hf133": -0.02, "Hf131": -0.06, "Hf159": -0.02}, "spin_on_the_near_atoms_muB": 0.0, "shift_of_the_oxide's_bands_eV_by_distance_from_that_interface": {"5 Å": -0.03, "9 Å": -0.05, "12 Å": -0.03, "15 Å": 0.01, "18 Å": 0.04}}, "LAK": {"oxide_edges_nearest_the_defect_in_the_clean_stack_eV": {"valence": -2.99, "conduction": 1.81}, "those_edges_as_the_layer_of_defects_shifts_them_eV": {"valence": -3.1, "conduction": 1.71}, "peaks_that_it_adds_in_that_gap": [{"eV": 1.29, "state": "empty", "states_on_the_near_atoms": 1.4, "mostly_on": ["Hf153", "Hf159", "O149"]}], "bader_electrons_gained_by_the_electrode": 1.03, "bader_charges": {"Hf153": 2.74, "Hf133": 2.76, "Hf131": 2.71, "Hf159": 2.74}, "their_changes_from_the_clean_stack": {"Hf153": -0.03, "Hf133": -0.02, "Hf131": -0.05, "Hf159": -0.03}, "spin_on_the_near_atoms_muB": 0.0, "shift_of_the_oxide's_bands_eV_by_distance_from_that_interface": {"5 Å": -0.11, "9 Å": -0.11, "12 Å": -0.08, "15 Å": -0.03, "18 Å": 0.01}}, "r²SCAN": {"oxide_edges_nearest_the_defect_in_the_clean_stack_eV": {"valence": -2.87, "conduction": 1.71}, "those_edges_as_the_layer_of_defects_shifts_them_eV": {"valence": -2.98, "conduction": 1.61}, "peaks_that_it_adds_in_that_gap": [{"eV": 1.42, "state": "empty", "states_on_the_near_atoms": 1.4, "mostly_on": ["Hf153", "Hf159", "O149"]}], "bader_electrons_gained_by_the_electrode": 1.01, "bader_charges": {"Hf153": 2.69, "Hf133": 2.71, "Hf131": 2.66, "Hf159": 2.69}, "their_changes_from_the_clean_stack": {"Hf153": -0.03, "Hf133": -0.02, "Hf131": -0.06, "Hf159": -0.03}, "spin_on_the_near_atoms_muB": 0.0, "shift_of_the_oxide's_bands_eV_by_distance_from_that_interface": {"5 Å": -0.1, "9 Å": -0.11, "12 Å": -0.07, "15 Å": -0.03, "18 Å": 0.01}}}, "run_times": ["search of the defect's forms with the learned potential PET-MAD, 5 runs (295 to 297 atoms): 111 to 661 s each on 16 vCPUs (AMD EPYC, Intel Xeon).", "relaxation with r²SCAN, 19 runs (295 to 297 atoms): 136 to 667 s each on 16 vCPUs (AMD EPYC).", "single point with r²SCAN, 11 runs (295 to 297 atoms): 256 to 1,827 s each on 32 vCPUs (AMD EPYC, AMD EPYC 9755).", "relaxation with r²SCAN, 6 runs (295 atoms): 545 to 2,606 s each on 32 vCPUs (AMD EPYC, AMD EPYC 9755, Intel Xeon).", "relaxations with a learned potential, and not DFT, 5 runs (295 to 297 atoms): 9 to 16 s each on one shared H100.", "single point with r²SCAN (295 atoms): 20 s on one H100.", "relaxation with r²SCAN (296 atoms): 18 s on one H100.", "single point with HSE06, 3 runs (295 to 296 atoms): 198 to 417 s each on one H100.", "relaxation with HSE06, 5 runs (295 to 296 atoms): 43 to 183 s each on one H100.", "single point with HSE06, 4 runs (295 to 297 atoms): 195 to 423 s each on one H200.", "single point with LAK, 5 runs (295 to 297 atoms): 731 to 1,495 s each on 32 vCPUs (AMD EPYC).", "single point with LAK (295 atoms): 45 s on one H100.", "survey of an interstitial's places with the learned potential PET-MAD, 2 runs (297 atoms): 100 to 239 s each on 16 vCPUs (AMD EPYC).", "single point with PBEsol, 5 runs (295 to 297 atoms): 467 to 866 s each on 32 vCPUs (AMD EPYC)."]}